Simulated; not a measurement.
{"formula": "Yb2Si5N8", "space_group": "Cc", "property": "band gap", "method": {"name": "HSE06, without phonons or spin–orbit coupling, but for the values that name the coupling", "program": "dft", "known_error": "In our tests on two compounds of divalent ytterbium, HSE06's gap without spin–orbit coupling was 0.3 and 0.85 eV narrower than the measured one."}, "notes": ["The change that spin–orbit coupling makes to the gap is from HSE06 made self-consistent with it.", "HSE06 puts ytterbium's filled 4f levels too high, so a gap that starts from them is too narrow, and far too narrow with the coupling.", "Coordinates of k are in the reciprocal axes of the conventional cell.", "The remaining notes are on the crystal's structure and ground state.", "r²SCAN binds trivalent Yb too weakly, by about 0.6 eV for each Yb atom beyond its usual error, and divalent YbCl₂ by 0.4, in our tests against measurement.", "r²SCAN puts ytterbium's filled 4f states too high, so the real gap may be much wider than r²SCAN's.", "The ground state's two gaps alone don't show whether spin–orbit coupling has inverted the bands."], "caution": "The crystal's structure or ground state is in some doubt; see the notes after the results.", "values": {"band_gap_eV": 2.16, "gap_type": "direct", "valence_top_at": "Γ", "conduction_bottom_at": "Γ", "least_direct_gap_eV": 2.16, "band_gap_with_spin_orbit_eV": 1.61, "least_direct_gap_with_spin_orbit_eV": 1.61}, "structure": {"cell": {"a": 14.369, "b": 5.596, "c": 9.671, "beta": 112.22}, "sites": [["Yb", "4a", 0, 0.2354, 0], ["Yb", "4a", 0.109, 0.2462, 0.6986], ["Si", "4a", 0.0564, 0.1973, 0.3513], ["Si", "4a", 0.2535, 0.0035, 0.0607], ["Si", "4a", 0.2543, 0.2902, 0.3145], ["Si", "4a", 0.3543, 0.4985, 0.1239], ["Si", "4a", 0.3611, 0.2081, 0.8664], ["N", "4a", 0.128, 0.0113, 0.4944], ["N", "4a", 0.1295, 0.3438, 0.2693], ["N", "4a", 0.2929, 0.0156, 0.4119], ["N", "4a", 0.2943, 0.2588, 0.1669], ["N", "4a", 0.3028, 0.2469, 0.6736], ["N", "4a", 0.333, 0.4873, 0.9327], ["N", "4a", 0.4798, 0.4966, 0.7166], ["N", "4a", 0.4857, 0.1391, 0.9296]], "relaxed_in": "r²SCAN", "starting_structure": "a guess, made by putting other elements into another crystal's structure, and relaxing or resizing it with learned potentials"}, "ground_state": {"method": "r²SCAN", "program": "dft", "energy_above_hull_meV_per_atom": 1, "band_gap_eV": 0.35, "band_gap_with_spin_orbit_eV": 0.09, "magnetic_order": "none"}, "notes_on_the_results": {"notes": ["The valence bands are as high at the zone-boundary point k = (1, 0, 0), to within 0.01 eV.", "The remaining notes are on the crystal's structure and ground state.", "Learned potentials relaxed some other structures of this formula and put them higher, and DFT didn't calculate them, so one may still be lower."]}, "run_times": {"this_property": ["HSE06 single point with band energies, 3 runs (30 atoms, bands at 4 k-points): from 3.4 min (12 k-points) to 10 min (50 k-points) on 16 vCPUs (Intel Xeon), summing to 19 min.", "HSE06+SOC single point with band energies (30 atoms, 30 k-points, bands at 2 k-points): 60 min on 16 vCPUs (Intel Xeon).", "Together these used 21 vCPU-hours."]}}